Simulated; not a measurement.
{"formula": "Ba3CoRu2O9", "space_group": "P-3m1", "property": "phonon spectrum", "method": {"name": "harmonic phonons by finite displacements in r²SCAN+U", "program": "The DFT code for the forces and phonopy 4.13 for the interpolation, with our own scripts for the force constants and sums", "known_error": "In our tests of r²SCAN on magnetic insulators, mostly with a U, the highest optical frequency at Γ, without any longitudinal shift, was typically 1% from the measured one and at worst 35% (17 crystals), and the entropy, which lacks the spins' part, up to 22% too low (4)."}, "notes": ["The force constants are from frozen waves at 6 distinct wavevectors, on a superlattice that is at least 11 Å across.", "Its magnetic state has less symmetry than its space group, as has any distortion that comes with it, which can split modes, and where it makes two kinds of one named point, the softer is listed.", "The LO–TO splitting is from Born charges and ε∞ found by perturbation theory with PBEsol+U, on the crystal as relaxed in PBEsol+U, with a U of 3.32 eV on Co and 3.5 eV on Ru, so the longitudinal modes and the highest frequency are less sure than the rest.", "The sums over the modes are given whether or not the crystal survives to each temperature, and leave out anharmonicity, thermal expansion and the spins' part.", "An instability between the calculated wavevectors could be missed, as could a weak one to a uniform strain.", "The Debye temperature is that of a Debye spectrum with the same mean frequency, and can lie far from the usual one, which rests on the sound waves.", "The dispersion's lines are in the reciprocal axes of the conventional cell, and run from Γ up to the wave that doubles the primitive cell. A point with * is interpolated, which is least sure for the lowest branches, and can make a real mode imaginary. At ζ = 0 the longitudinal modes have their shift for that direction. The moments make some equivalent directions unlike. Each line is only one of those, and its indices don't say which.", "The remaining notes are on the crystal's structure and ground state.", "r²SCAN+U can choose the wrong magnetic order, or give one to a crystal that really has none."], "caution": "Some of these results are doubtful; see the notes after them.", "structure": {"cell": {"a": 5.693, "c": 6.98}, "sites": [["Ba", "1a", 0, 0, 0], ["Ba", "2d", "1/3", "2/3", 0.3363], ["Co", "1b", 0, 0, 0.5], ["Ru", "2d", "1/3", "2/3", 0.8309], ["O", "3e", 0.5, 0, 0], ["O", "6i", 0.1731, 0.8269, 0.6756]], "relaxed_in": "r²SCAN+U (U = 2.3 eV on Co)", "starting_structure": "a calculated one from the Alexandria database"}, "values": {"has_imaginary_modes": false, "highest_frequency_cm-1": 713, "optical_frequencies_at_gamma_cm-1": [110, 111, 112, 112, 115, 115, 145, 146, 147, 177, 180, 180, 182, 185, 203, 212, 216, 217, 253, 296, 297, 303, 304, 307, 338, 338, 356, 362, 369, 376, 378, 397, 414, 490, 490, 513, 516, 534, 576, 577, 695, 707], "frequencies_at_zone_boundary_cm-1": {"A": [65, 65, 76, 77, 105, 122, 124, 125, 126, 149, 149, 152, 154, 155, 163, 169, 170, 171, 220, 228, 244, 269, 300, 307, 308, 316, 317, 337, 340, 350, 352, 380, 380, 384, 419, 427, 457, 458, 537, 539, 575, 577, 660, 691, 712], "M": [87, 92, 92, 98, 99, 107, 108, 110, 120, 156, 168, 170, 171, 176, 188, 196, 198, 220, 230, 234, 255, 273, 274, 282, 315, 330, 331, 337, 347, 357, 360, 367, 378, 418, 420, 424, 447, 480, 499, 534, 572, 582, 677, 683, 689], "L": [94, 97, 101, 102, 102, 103, 111, 114, 144, 144, 145, 176, 180, 185, 188, 198, 203, 214, 224, 241, 250, 258, 264, 275, 327, 334, 338, 338, 342, 351, 359, 365, 370, 412, 424, 426, 462, 482, 500, 518, 578, 594, 654, 688, 693]}, "dispersion_cm-1": {"(ζ, 0, 0)": {"ζ = 0": [0, 0, 0, 110, 111, 111, 112, 115, 115, 145, 146, 152, 177, 180, 181, 182, 185, 205, 213, 216, 235, 253, 296, 297, 303, 304, 307, 338, 356, 362, 369, 376, 377, 397, 401, 414, 490, 513, 516, 533, 545, 576, 648, 695, 707], "ζ = 1/4*": [53, 55, 94, 101, 105, 108, 114, 114, 116, 150, 150, 162, 173, 177, 187, 198, 201, 210, 213, 219, 245, 261, 286, 289, 309, 314, 322, 336, 353, 359, 366, 373, 380, 408, 412, 417, 467, 485, 523, 525, 562, 577, 664, 690, 700], "ζ = 1/2": [87, 92, 92, 98, 99, 107, 108, 110, 120, 156, 168, 170, 171, 176, 188, 196, 198, 220, 230, 234, 255, 273, 274, 282, 315, 330, 331, 337, 347, 357, 360, 367, 378, 418, 420, 424, 447, 480, 499, 534, 572, 582, 677, 683, 689]}, "(ζ, ζ, 0)": {"ζ = 0": [0, 0, 0, 110, 111, 111, 112, 115, 115, 145, 146, 152, 177, 180, 181, 182, 185, 208, 215, 216, 232, 253, 296, 297, 303, 304, 307, 338, 356, 362, 369, 376, 377, 397, 402, 414, 490, 513, 516, 533, 544, 577, 647, 695, 707], "ζ = 1/3*": [93, 93, 95, 95, 98, 98, 112, 119, 119, 159, 160, 166, 190, 192, 196, 204, 206, 209, 225, 229, 231, 280, 284, 285, 319, 327, 328, 342, 350, 351, 364, 373, 374, 421, 422, 424, 468, 485, 491, 529, 532, 593, 679, 681, 696], "ζ = 1/2": [87, 92, 92, 98, 99, 107, 108, 110, 120, 156, 168, 170, 171, 176, 188, 196, 198, 220, 230, 234, 255, 273, 274, 282, 315, 330, 331, 337, 347, 357, 360, 367, 378, 418, 420, 424, 447, 480, 499, 534, 572, 582, 677, 683, 689]}, "(0, 0, ζ)": {"ζ = 0": [0, 0, 0, 110, 111, 112, 112, 115, 115, 145, 147, 152, 177, 180, 180, 182, 185, 206, 216, 217, 239, 253, 296, 297, 303, 304, 307, 338, 338, 362, 369, 376, 378, 395, 405, 414, 490, 490, 513, 516, 576, 577, 645, 696, 707], "ζ = 1/4*": [37, 37, 72, 96, 96, 112, 120, 122, 123, 149, 150, 151, 162, 163, 164, 177, 177, 210, 215, 223, 232, 264, 302, 302, 304, 310, 311, 337, 337, 357, 361, 378, 382, 386, 410, 425, 470, 470, 529, 531, 576, 577, 653, 694, 710], "ζ = 1/2": [65, 65, 76, 77, 105, 122, 124, 125, 126, 149, 149, 152, 154, 155, 163, 169, 170, 171, 220, 228, 244, 269, 300, 307, 308, 316, 317, 337, 340, 350, 352, 380, 380, 384, 419, 427, 457, 458, 537, 539, 575, 577, 660, 691, 712]}}, "density_of_states": {"bin_width_cm-1": 40, "percent_of_modes": [0, 2, 16, 6, 12, 8, 7, 4, 12, 6, 6, 3, 3, 3, 4, 0, 2, 4]}, "mean_frequency_cm-1": 302, "mean_frequency_by_element_cm-1": {"Ba": 114, "Co": 192, "Ru": 259, "O": 387}, "debye_temperature_of_the_mean_frequency_K": 580, "widest_gap_cm-1": 51, "branch_groups": [{"branches": 36, "range_cm-1": [0, 427], "kinetic_energy_percent": {"O": 52, "Ba": 25, "Ru": 15}}, {"branches": 6, "range_cm-1": [447, 594], "kinetic_energy_percent": {"O": 93}}, {"branches": 3, "range_cm-1": [645, 713], "kinetic_energy_percent": {"O": 95}}], "zero_point_energy_meV_per_atom": 56.2, "vibrational_free_energy_meV_per_atom": {"50 K": 56, "100 K": 54, "200 K": 43, "298 K": 24, "600 K": -73, "1000 K": -258}, "vibrational_entropy_J_per_K_mol_atoms": {"50 K": 1.4, "100 K": 5.8, "200 K": 15.0, "298 K": 22.5, "600 K": 38.1, "1000 K": 50.4}, "isochoric_heat_capacity_J_per_K_mol_atoms": {"50 K": 3.5, "100 K": 9.5, "200 K": 17.0, "298 K": 20.4, "600 K": 23.6, "1000 K": 24.4}, "isochoric_specific_heat_at_298_K_J_per_g_K": 0.375, "mean_on_site_force_constant_N_per_m": {"Ba": 117, "Co": 137, "Ru": 505, "O": 163}, "rms_displacement_along_one_axis_at_298_K_Å": {"Ba": 0.073, "Co": 0.069, "Ru": 0.053, "O": 0.081}, "rms_displacement_along_one_axis_at_0_K_Å": {"Ba": 0.034, "Co": 0.04, "Ru": 0.029, "O": 0.057}, "rms_displacement_by_axis_at_298_K_Å": {"Ba": {"c": 0.072, "perpendicular to c": 0.073}, "Co": {"c": 0.068, "perpendicular to c": 0.069}, "Ru": {"c": 0.052, "perpendicular to c": 0.053}, "O": {"c": 0.081, "perpendicular to c": 0.081}}}, "ground_state": {"method": "r²SCAN+U", "program": "dft", "energy_above_hull_meV_per_atom": 10, "magnetic_order": "antiferromagnetic"}, "notes_on_the_results": {"notes": ["The optical frequencies at Γ are without the shift of the longitudinal modes, which takes none above the highest.", "The zone's boundary is listed only where a wave doubles the cell. The softest mode there has 58% of its kinetic energy on Ba, 26% on Ru and 16% on O, and moves the atoms mostly perpendicular to c. Ba moves furthest.", "The forces are those of its calculated antiferromagnetic order at 0 K.", "Its d or f orbitals are ordered, and how its modes split depends on which of their states the search found.", "The remaining notes are on the crystal's structure and ground state.", "The crystal lies 10 meV per atom above another structure of this formula, one from the Materials Project in space group P6_3/mmc.", "The crystal has moments on Ru, which has no U, and in our tests on such compounds the gap in r²SCAN+U was typically a third of HSE06's.", "The ground state leaves out spin–orbit coupling, which is strong on Ru, and can change or remove the moments, and with them the order and any gap."]}, "run_times": {"this_property": ["r²SCAN+U single point, 132 runs (spin-polarised): from 49 s (30 atoms, 64 k-points) to 6.6 min (60 atoms, 32 k-points) on 16 vCPUs, summing to 5.4 h.", "PBEsol+U single point, 2 runs (30 atoms, 24 k-points, spin-polarised): 31 to 43 s each on 4 vCPUs (Intel Xeon).", "PBEsol+U search for the lowest filling of the orbitals (30 atoms, 9 k-points, spin-polarised, light settings): 3.9 min on 4 vCPUs (Intel Xeon).", "PBEsol+U relaxation, 2 runs (30 atoms, spin-polarised): 31 s (24 k-points, 7 steps) and 48 s (120 k-points, 2 steps) on 16 vCPUs (Intel Xeon).", "PBEsol+U single point with band energies, 3 runs (30 atoms, 120 k-points, spin-polarised): from 43 s (bands at 64 k-points) to 93 s (bands at 27 k-points) on 16 vCPUs (Intel Xeon), summing to 3.0 min.", "PBEsol+U DFPT permittivity and Born charges with their ground state (30 atoms, 72 k-points, further k-points of its own for the field's response, spin-polarised): 9.2 min on 16 vCPUs (Intel Xeon).", "phonopy, phonon spectrum and thermal properties from given force constants (15 atoms): 7 s on 4 vCPUs (AMD EPYC).", "phonopy, phonon density of states from given force constants (15 atoms): 4 s on 4 vCPUs (AMD EPYC).", "phonopy, phonon dispersion from given force constants (15 atoms): 2 s on 4 vCPUs (AMD EPYC).", "Together these used 90 vCPU-hours."]}}